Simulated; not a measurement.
{"formula": "SnO", "space_group": "P4/nmm", "property": "dilute substitutional solute", "of": {"solute": "Cu"}, "method": {"name": "r²SCAN+rVV10 supercell, relaxed in a fixed cell and corrected for its strain", "program": "dft", "known_error": "In pure non-magnetic metals, plain r²SCAN missed 22 measured heats of solution by 0.13 eV on average and up to 0.5, 32 changes of volume by 0.6 Å³ and up to 3.8, with transition metals' the worst, and 18 bindings with a vacancy by 0.07 eV and up to 0.2, and all three heats at saturation were 0.3 to 0.7 eV too high; no compound was checked."}, "notes": ["One atom of Cu took the place of one of Sn or O in a supercell of 64 atoms that repeats every 10.7 Å, and the atoms were relaxed in the fixed cell. Each of two unlike sites was calculated.", "No site between the atoms was calculated. Each relaxation kept its starting symmetry, so a lower form with less would have been missed. Zero-point motion and the entropy of vibrations are left out.", "The values leave out spin–orbit coupling."], "caution": "Some of these results are doubtful; see the notes after them.", "structure": {"origin_choice": 2, "cell": {"a": 3.794, "c": 4.767}, "sites": [["Sn", "2c", 0.25, 0.25, 0.2403], ["O", "2a", 0.75, 0.25, 0]], "relaxed_in": "r²SCAN+rVV10", "starting_structure": "a measured one from the Crystallography Open Database"}, "values": {"replaces": "Sn", "heat_of_solution_from_its_element_eV": 1.79, "chemical_potential_of_the_replaced_atom_for_that_heat_from_its_element_eV": 0.0, "heat_of_solution_at_saturation_eV": 1.82, "change_of_volume_Å3_per_solute_atom": -2.0, "solute_moment_μB": 0.6, "strongest_binding_with_a_neighbouring_vacancy_eV": null}, "ground_state": {"method": "r²SCAN+rVV10", "program": "dft", "energy_above_hull_meV_per_atom": 39, "magnetic_order": "none"}, "notes_on_the_results": {"notes": ["With a vacancy of Sn at 3.65 Å, a check fails. The electrons or holes that it frees crowd the bands of so small a supercell, which can make its energy far too high. So any figure below for the binding energy is only as calculated, and doesn't count as a value.", "Its heat of solution on Sn is 1.79 eV, counted from fcc Cu (space group Fm-3m). That is for the growth of the host that favours the solute most, with a chemical potential, counted from the element at 0 K, of 0.00 eV for Sn, in equilibrium with solid SnO₂ from the Materials Project. It would be 3.54 eV on O, in the growth that favours each. At saturation the heat on Sn is 1.82 eV, with chemical potentials, counted from the elements at 0 K, of −0.03 eV for Cu and 0.00 eV for Sn, in equilibrium with solid SnO₂ from the Materials Project and solid CuSn from the Materials Project. The higher that is, the less dissolves. The host lies 39 meV per atom above its competing phases, which set the chemical potentials. Its own atoms' are on average that much higher, and one element's may be several times that, which would shift the heats.", "Relaxing moves the nearest atoms: 4 O by 0.04 Å outwards on average. By the cell's stress and the host's bulk modulus, each atom of Cu would shrink the crystal by 2.0 Å³, or 12% of a mean atom's volume. The Cu has a moment of 0.59 μB. A real solute's may fluctuate or be screened, which this calculation can't show, and its size and heat depend on it. The cell has a net moment of 0.91 μB, along the solute's.", "Its binding energy with a vacancy of O at 2.22 Å is 0.57 eV, so they attract. There the Cu, which is on Sn, moves 0.60 Å towards the empty site, which is 27% of the way. With other neighbours it is −0.09 eV for Sn at 3.65 Å, −0.22 eV for Sn at 3.53 Å and −0.26 eV for Sn at 3.79 Å. Each is counted from the solute and the vacancy in cells of their own, with every cell corrected for its strain. A lone vacancy takes 1.37 eV on O and 1.63 eV on Sn, in the growth for which the heat of solution is given.", "Only the neutral solute was calculated. The host's bands only touch or overlap slightly, so the real crystal may have a gap, and a charged solute may then cost less.", "The remaining notes are on the crystal's structure and ground state.", "Only estimates put some other structures of this formula higher, so one may still be lower. They rest partly on a stored DFT result in the DFT code's r²SCAN+rVV10, and partly on structures that a learned potential relaxed, and DFT didn't.", "The ground state's bands, in r²SCAN+rVV10, touch or overlap only slightly, and that functional can close a real gap."]}, "run_times": {"this_property": ["Choice of a supercell: 3 s on 16 vCPUs (AMD EPYC).", "r²SCAN+rVV10 single point, 3 runs (4 atoms, 576 k-points): 5 s each on 4 vCPUs, summing to 15 s.", "r²SCAN+rVV10 single point, 16 runs: from 34 s (64 atoms, 16 k-points, spin-polarised) to 2.8 min (63 atoms, 36 k-points, spin-polarised) on 16 vCPUs (AMD EPYC), summing to 21 min.", "r²SCAN+rVV10 relaxation in a fixed cell, 21 runs (16 k-points): from 28 s (64 atoms, 4 steps) to 2.1 min (63 atoms, spin-polarised, 6 steps) on 16 vCPUs (AMD EPYC), summing to 22 min.", "Together these used 12 vCPU-hours.", "Its runs, timed or not, include those on the perfect crystal, but not any shared ones behind its elements' energies and its competing phases."]}}